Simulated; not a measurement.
{"formula": "SrAl2Se4", "space_group": "Cccm", "property": "point defect", "of": {"defect": "F on Se's site", "site": ["Se", "8l", 0.2365, 0.9167, 0]}, "method": {"name": "HSE06 supercell at one k-point, with the atoms held where r²SCAN+rVV10 left them after a search in PBEsol, and corrected for its size", "program": "VASP 6.6.1, with our DFT code for the band gap and the permittivities, and pydefect 0.10.1 for the correction"}, "notes": ["Charges from +1 to −1 were calculated, in a supercell of 56 atoms whose images lie 12.4 Å apart. There, at one mean-value k-point, away from Γ, VASP relaxed twelve defect structures with PBEsol, and then, with r²SCAN+rVV10, the best at each charge that the defect held. A relaxation stops, often at its first step in the second functional, once it is predicted to gain under 4 meV more in the first or 8 meV in the second, and that gain is counted. One that runs out of steps may have up to 50 meV left. The size correction (after Kumagai and Oba) uses a static permittivity of 7.9 to 9.6 by axis. Of two sites it is on the one that is lowest at a charge of +1, by 0.01 eV in PBEsol. Its other charges were started only there, and on another site its levels may differ.", "Only the nearest neighbours are listed, so longer bonds may be left out.", "The remaining notes are on the crystal's structure and ground state.", "The gap in r²SCAN+rVV10 is typically 20 to 30% too narrow, by our tests."], "caution": "Some of these results are doubtful; see the notes after them.", "values": {"host_band_gap_eV": 4.1, "stable_charges": [1, -1], "further_charges_may_be_stable": true, "transition_levels": [{"charges": "+1/-1", "above_valence_band_eV": 2.69, "below_conduction_band_eV": 1.41}]}, "structure": {"cell": {"a": 6.204, "b": 10.927, "c": 10.959}, "sites": [["Sr", "4a", 0, 0, 0.25], ["Al", "8l", 0.001, 0.2591, 0], ["Se", "8k", 0.25, 0.25, 0.1672], ["Se", "8l", 0.2365, 0.9167, 0]], "relaxed_in": "r²SCAN+rVV10", "starting_structure": "a calculated one from the Materials Project"}, "ground_state": {"method": "r²SCAN+rVV10", "program": "our DFT code", "energy_above_hull_meV_per_atom": 0, "magnetic_order": "none"}, "notes_on_the_results": {"notes": ["VASP then ran HSE06 on three of the defect's structures and on the perfect cell, with the atoms held. Those are the states that were stable in r²SCAN or might become so, and the hybrid hasn't tested any other charge. The valence-band top is the perfect cell's highest level, moved by r²SCAN's step from its k-point to the true top, and the gap of 4.1 eV is HSE06's by our DFT code.", "As the Fermi level rises through the gap, the defect's charge goes from +1 to −1. (+1/−1) lies 2.69 eV above the valence-band top and 1.41 eV below the conduction-band bottom. It takes more than one electron at once, but there the charge 0 lies 0.06 eV higher, so near that a negative U isn't shown.", "Counting from the valence-band top, the study from r²SCAN+rVV10's energies, in the same gap, has (+1/0) at 2.64 eV; (0/−1) at 2.70 eV.", "At a charge of +1, it has 2 Al at 1.86 to 1.92 Å, where Se had 2 Al at 2.38 to 2.42 Å and 2 Sr at 3.24 Å (of which 2 Sr are now 3.71 to 3.74 Å away), and lies 0.9 Å off the site. At a charge of −1, it has 1 Al at 1.77 Å and 1 Sr at 2.55 Å, where Se had 2 Al at 2.38 to 2.42 Å and 2 Sr at 3.24 Å (of which 1 Sr is now 4.52 Å away and 1 Al is now 3.47 Å away), and lies 1.4 Å off the site, and one Al atom has moved 0.8 Å towards the defect's site.", "HSE06 often makes so wide a gap too narrow, by a few tenths of an eV or, in the widest, by over 2 eV, so levels may lie further from one edge or both than is given, and one just inside the true gap may be missed."], "on_the_method": {"known_error": "Twenty donors' levels were 0.13 eV from measured ones on average, but the eight deeper than 0.1 eV were 0.3 off and the worst 1.2."}}, "run_times": {"this_property": ["Our DFT code, r²SCAN single point, 2 runs (14 atoms): 10 s (32 k-points) and 17 s (108 k-points) on 4 vCPUs (AMD EPYC).", "Our DFT code, r²SCAN single point with band energies (14 atoms, 32 k-points, bands at 57 k-points): 11 s on 16 vCPUs (AMD EPYC).", "Our DFT code, r²SCAN single point with band energies (14 atoms, 32 k-points, bands at 26 k-points): 15 s on 4 vCPUs (AMD EPYC).", "Our DFT code, HSE06 single point with band energies (14 atoms, 18 k-points, bands at 5 k-points): 47 s on 16 vCPUs (AMD EPYC).", "Our DFT code, r²SCAN single point with band energies (14 atoms, 75 k-points, bands at 4 k-points): 9 s on 4 vCPUs (AMD EPYC).", "Our DFT code, r²SCAN DFPT Γ-point phonons, permittivity and Born charges with their ground state (14 atoms, 32 k-points, further k-points of its own for the field's response): 22 s on 16 vCPUs (AMD EPYC).", "pydefect, finite-size charge corrections, 13 runs: 2 to 3 s each on 4 vCPUs (AMD EPYC), summing to 28 s.", "Its runs, timed or not, include those on the perfect crystal, and the semilocal search for the defect's structures."]}}